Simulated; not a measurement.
{"formula": "MgTaV2O6", "space_group": "P1", "property": "refractive index and optical absorption", "method": {"name": "r²SCAN+U by independent particles, moved to HSE06's gap, without excitons, local fields, phonons or spin–orbit coupling", "program": "dft", "known_error": "We have no test on magnets, and in our tests on 54 other crystals with direct gaps over 1.2 eV, it missed the refractive index measured below the gap by 3% on average."}, "notes": ["HSE06 can hold up moments and open a false gap in a compound that is really a metal, as many with one d electron or a mixed valence are.", "The onsets share the error of HSE06's gap. In our tests on seven magnetic oxides of Ti or V, HSE06's gap was 0.9 to 2.2 eV wider than the measured one.", "The remaining notes are on the crystal's structure and ground state.", "In our tests on oxides, the gap in r²SCAN with a U missed measured ones by 0.5 eV on average, and was about as often too wide as too narrow.", "r²SCAN+U can choose the wrong magnetic order, or give one to a crystal that really has none.", "With a U, an order of the d orbitals can distort a crystal far more than it really does."], "caution": "Some of these results are doubtful; see the notes after them.", "structure": {"cell": {"a": 5.128, "b": 5.149, "c": 5.522, "alpha": 62.7, "beta": 89.69, "gamma": 60.25}, "sites": [["Mg", "1a", 0, 0, 0], ["Ta", "1a", 0.502, 0.9885, 0.5125], ["V", "1a", 0.2045, 0.5867, 0.6146], ["V", "1a", 0.7043, 0.5929, 0.1075], ["O", "1a", 0.121, 0.0919, 0.3179], ["O", "1a", 0.3077, 0.0791, 0.8108], ["O", "1a", 0.4287, 0.455, 0.3192], ["O", "1a", 0.6128, 0.4913, 0.8163], ["O", "1a", 0.7902, 0.785, 0.3194], ["O", "1a", 0.897, 0.7876, 0.8185]], "relaxed_in": "r²SCAN+U (U = 1 eV on V)", "starting_structure": "a calculated one from the Alexandria database"}, "values": {"refractive_index_at_long_wavelengths": 2.45, "electronic_permittivity": 5.98, "refractive_index_at_589_nm": 1.74, "refractive_index_at_589_nm_by_polarisation": {"at 38° from a": 0.85, "at 39° from c": 1.72, "nearly perpendicular to the ac plane": 2.32}, "birefringence_at_long_wavelengths": 0.44, "birefringence_at_589_nm": 1.471, "abbe_number": null, "onset_of_direct_absorption_at_1_per_μm_eV": 1.57, "onset_above_band_gap_eV": 0.11, "onset_of_direct_absorption_at_10_per_μm_eV": 1.58, "direct_absorption_at_589_nm_per_μm": 0, "efficiency_of_an_ideal_solar_cell_0.5_μm_thick_by_direct_absorption_percent": 18.6}, "ground_state": {"method": "r²SCAN+U", "program": "dft", "energy_above_hull_meV_per_atom": 32, "magnetic_order": "antiferromagnetic"}, "notes_on_the_results": {"notes": ["Every transition is moved up by 0.94 eV, which makes the least direct gap 1.57 eV, as in HSE06. The band gap in HSE06 is 1.46 eV, and without phonons nothing is absorbed between the two.", "The transition across r²SCAN+U's least direct gap is weak: its Kane energy 2|p|²/m is 0.06 eV, as a mean over polarisations. No transition at that point up to 3.0 eV higher has a mean Kane energy of 1 eV. But absorption is strong just above that gap, so the transition across the least direct gap doesn't describe the edge.", "The polarisations' onsets lie close together: their spread, from where one reaches 1 per μm to where all do, is 0.03 eV.", "Up to 9 eV, the mean ε₂, smoothed by 0.1 eV, has peaks of 7.9 at 1.7 eV, 2.9 at 3.4 eV, 1.6 at 4.3 eV and 4.4 at 7.0 eV.", "The mean index rises by 0.9101 from 656 to 486 nm, for an Abbe number of 0.8, which doesn't count, since the crystal absorbs at or near those wavelengths.", "Sunlight (AM1.5G) offers 30.5 mA/cm² above the band gap of 1.46 eV, of which a film 500 nm thick on a mirror, with no reflection at its front, absorbs 17.6 by direct transitions. With only the radiative loss of a perfect absorber with that gap, a film's efficiency would be 18.6%. That is as uncertain as the absorption near the edge.", "The shift exceeds the gap that it corrects, so the strength of the absorption near the edge is uncertain. Where that absorption is strong, the index is uncertain too, even at long wavelengths. In a magnet one shift for all transitions is crude, and those within an ion's own shell, which colour many such crystals, are missing.", "The remaining notes are on the crystal's structure and ground state.", "The crystal's relaxation began in space group R3 with 10 atoms in the primitive cell, and didn't keep that symmetry.", "Against the structure on which the magnetic orders were first compared, the lowest one's relaxation strains the crystal by up to 1.1%."]}, "run_times": {"this_property": ["HSE06 single point with band energies (20 atoms, 32 k-points, bands at 2 k-points, spin-polarised): 60 s on 16 vCPUs (AMD EPYC).", "r²SCAN+U single point with independent-particle optics (20 atoms, 256 k-points, 167 bands, k·p interpolation between the k-points, spin-polarised): 2.3 min on 16 vCPUs (AMD EPYC).", "r²SCAN+U single point with independent-particle optics (20 atoms, 256 k-points, 1 k-point for the optics, 55 empty bands, spin-polarised): 1.9 min on 16 vCPUs (AMD EPYC).", "Together these used 82 vCPU-minutes."]}}